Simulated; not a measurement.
{"formula": "BaAu5Ge2", "space_group": "Immm", "property": "electric field gradients and quadrupole couplings", "method": {"name": "r²SCAN", "program": "dft", "known_error": "These runs use's own PAW data, which differ from the ground state's."}, "notes": ["The gradients are for atoms at rest. Vzz is the tensor's principal value of largest size. A coupling is the size of eQVzz/h, for the isotope's tabulated quadrupole moment Q (Stone, IAEA, INDC(NDS)-0833, 2021). A site's number counts its element's sites in the structure's order.", "Spin–orbit coupling is left out, which can move the gradients at and beside Au. In our tests it moved some heavy elements' by next to nothing, and Bi's in Bi₂Se₃ by over half."], "caution": "Some of these results are doubtful; see the notes after them.", "structure": {"cell": {"a": 4.631, "b": 7.235, "c": 10.234}, "sites": [["Ba", "2a", 0, 0, 0], ["Au", "2d", 0.5, 0, 0.5], ["Au", "8l", 0, 0.1918, 0.357], ["Ge", "4j", 0.5, 0, 0.2543]], "relaxed_in": "r²SCAN", "starting_structure": "a calculated one from the Alexandria database"}, "values": {"sites": {"Ba": {"Vzz_1e21_V_per_m2": -3.62, "asymmetry": 0.95, "isotope": "137Ba", "quadrupole_coupling_size_MHz": 20.6, "highest_NQR_line_MHz": 11.8}, "Au1": {"Vzz_1e21_V_per_m2": 29.2, "asymmetry": 0.8, "Vzz_axis": "along b", "isotope": "197Au", "quadrupole_coupling_size_MHz": 386, "highest_NQR_line_MHz": 212}, "Au2": {"Vzz_1e21_V_per_m2": -16.7, "asymmetry": 0.14, "Vzz_axis": "towards a neighbouring Au", "isotope": "197Au", "quadrupole_coupling_size_MHz": 221, "highest_NQR_line_MHz": 111}, "Ge": {"Vzz_1e21_V_per_m2": 9.99, "asymmetry": 0.7, "isotope": "73Ge", "quadrupole_coupling_size_MHz": 47.4, "highest_NQR_line_MHz": 7.57}}}, "ground_state": {"method": "r²SCAN", "program": "dft", "energy_above_hull_meV_per_atom": 48, "magnetic_order": "none"}, "notes_on_the_results": {"notes": ["By Löwdin's projections in the DFT code, Au1's d orbitals hold 9.67 electrons, and dxy + dx²−y² − (dxz + dyz)/2 − dz² is −0.08, with z along the axis of Vzz; Au2's d orbitals hold 9.68 electrons, and dxy + dx²−y² − (dxz + dyz)/2 − dz² is +0.07, with z along the axis of Vzz. These counts move charge from anions to cations, so they compare only between sites with like neighbours, and to about 0.03 electron. A positive imbalance makes Vzz more positive, but uneven p orbitals, which aren't counted, often outweigh it.", "The gradient at Au1 and Au2 is less sure than the known error says. Those of linear gold(I) were 11 to 38% too small, and those of square-planar gold(III) up to 1.9 mm/s off, most of all where the measured one is near zero.", "At Ba and Ge, a coarser mesh of k-points may change the gradient by up to a quarter, or by 0.04 × 10²¹ V/m² where it is small.", "Where the asymmetry is near 1, Vzz's sign and axis say little.", "The remaining notes are on the crystal's structure and ground state.", "The crystal lies 48 meV per atom above another structure of this formula, one from the Materials Project in space group Pnma."]}, "run_times": {"this_property": ["r²SCAN single point with electric field gradients (8 atoms, 2,304 k-points): 2.7 min on 4 vCPUs (Intel Xeon).", "r²SCAN single point with electric field gradients on a coarser k-mesh as a check (8 atoms, 1,215 k-points): 78 s on 4 vCPUs (Intel Xeon).", "r²SCAN single point (8 atoms, 576 k-points): 65 s on 4 vCPUs (Intel Xeon).", "Together these used 20 vCPU-minutes."]}}